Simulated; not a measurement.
{"formula": "Sn4GeTe5", "space_group": "I4", "property": "Bader charges", "method": {"name": "r²SCAN+rVV10, with Bader's analysis of the density", "program": "our DFT code", "known_error": "In our tests on over 100 crystals, our DFT code's and VASP's mean charges of an element differed by 0.01 e in the median, and by about 0.3 e at most, in perchlorates, where our DFT code's match a calculation with all the electrons."}, "notes": ["A Bader charge is not an oxidation state: in a salt it's usually smaller, and in an alloy it also counts how the atoms share the space.", "Our own script averages the atoms' charges, and gives any maximum of the density on a bond between two like atoms of a non-metal or metalloid to those atoms.", "The values leave out spin–orbit coupling.", "The remaining notes are on the crystal's structure and ground state.", "The ground state's two gaps alone don't show whether spin–orbit coupling has inverted the bands.", "With spin–orbit coupling a gap in r²SCAN+rVV10 is usually too narrow, unless the bands are inverted, so it needn't be nearer the real one than the gap without."], "caution": "The crystal's structure or ground state is in some doubt; see the notes after the results.", "structure": {"cell": {"a": 9.896, "c": 6.312}, "sites": [["Sn", "8c", 0.0972, 0.3013, 0], ["Ge", "2a", 0, 0, 0.4776], ["Te", "2a", 0, 0, 0.0379], ["Te", "8c", 0.0982, 0.2906, 0.5213]], "relaxed_in": "r²SCAN+rVV10", "starting_structure": "a calculated one from the Alexandria database"}, "values": {"mean_charges_e": {"Sn": 0.68, "Ge": 0.43, "Te": -0.63}, "mean_basin_volumes_Å3": {"Sn": 25.7, "Ge": 22.0, "Te": 36.8}}, "ground_state": {"method": "r²SCAN+rVV10", "program": "our DFT code", "energy_above_hull_meV_per_atom": 15, "magnetic_order": "none"}, "notes_on_the_results": {"notes": ["The remaining notes are on the crystal's structure and ground state.", "In r²SCAN+rVV10, a gap as narrow as this crystal's is often half the real one, or less."]}, "run_times": {"this_property": ["Our DFT code, r²SCAN+rVV10 single point with Bader charges (10 atoms, 160 k-points): 47 s on 4 vCPUs (AMD EPYC)."]}}